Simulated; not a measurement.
{"formula": "Ir", "space_group": "Fm-3m", "property": "relaxed structure and ground state", "method": {"name": "r²SCAN+D3", "program": "dft", "in_general": "The crystal is relaxed with density functional theory in a plane-wave PAW code, using r²SCAN+D3, with spin. That is r²SCAN, a meta-GGA functional, with the D3(BJ) correction for dispersion forces. DFT starts from a learned potential's guess (PET-MAD or PET-OMat) where that lies near the starting structure, and from the starting structure too where the guess goes far. A few collinear magnetic orders are tried wherever a moment survives, and the relaxation keeps the starting symmetry unless such an order lowers it. All this is at 0 K, for perfectly ordered crystals, without zero-point energy, spin–orbit coupling or a Hubbard U. D3 adds an attraction between pairs of atoms, whose strength goes by their elements and their numbers of neighbours. It is used with Becke–Johnson damping and without its three-body term. D4 has one, but its pair terms differ too, since they depend on charges and have other fitted numbers. In the binding between layers, chains or molecules, that difference outweighed the triples in about half of 38 crystals that we compared. For some elements the pairs' strength can change abruptly with the number of neighbours, which put steps of up to 75 meV per atom in the energies of their measured crystals as we scaled the cells. Such steps turned up with Cr, Mn, Fe, Co, Ni, Ge, Mo, Tc, Ru, Pd, In, Sn, W, Re, Tl and Pb, though seldom with some of them."}, "values": {"volume_Å3_per_atom": 14.06, "density_g_per_cm3": 22.71, "formation_energy_eV_per_atom": 0.0, "band_gap_eV": 0.0, "magnetic_order": "none"}, "structure": {"cell": {"a": 3.831}, "sites": [["Ir", "4a", 0, 0, 0]], "relaxed_in": "r²SCAN+D3", "starting_structure": "a measured one from the Crystallography Open Database", "before_relaxation": {"space_group": "Fm-3m", "cell": {"a": 3.839}, "sites": [["Ir", "4a", 0, 0, 0]]}}, "measured": ["Measured at an unlisted temperature: a = 3.839 Å (Wyckoff, Crystal Structures, volume 1, 1963; COD 9008470). The relaxed volume is 0.6% smaller."], "notes_on_the_results": {"notes": ["Relaxed Ir: space group Fm-3m, 1 atom in the primitive cell, 14.06 Å³ per atom, 22.71 g/cm³", "Neighbours: Ir has 12 Ir at 2.71 Å [cuboctahedron].", "Formation energy: 0.000 eV per atom, from fcc Ir (space group Fm-3m).", "Magnetism: no moments. No lower state came from starting with parallel or opposed spins.", "Band gap (r²SCAN+D3): none, so it is a metal. The density of states at the Fermi level, averaged over about 0.1 eV, is 0.86 per eV per atom."]}, "run_times": {"this_calculation": ["r²SCAN+D3 single point, 5 runs: from 1 s (1 atom, 9×9×9 k-mesh, spin-polarised) to 10 s (2 atoms, 2,048 k-points, spin-polarised, light settings) on 4 vCPUs (AMD EPYC), summing to 21 s.", "r²SCAN+D3 relaxation, 2 runs (1 atom): 4 s (18×18×18 k-mesh, 5 steps) and 7 s (24×24×24 k-mesh, 4 steps) on 4 vCPUs (AMD EPYC).", "r²SCAN+D3 single point with band energies (1 atom, 15×15×15 k-mesh, bands at 413 k-points): 3 s on 4 vCPUs (Intel Xeon).", "s-dftd3, D3 dispersion energies at several volumes (1 atom): 1 s on 4 vCPUs (AMD EPYC).", "Together these used 2.4 vCPU-minutes."]}}